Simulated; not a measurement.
{"formula": "Mg3ZnO4", "space_group": "Cm", "property": "point defect", "of": {"defect": "F on O's site", "site": ["O", "2a", 0.3032, 0, 0.3046]}, "method": {"name": "HSE06 supercell at one k-point, with the atoms held where r²SCAN left them after a search in PBEsol, and corrected for its size", "program": "VASP 6.6.1, with our DFT code for the band gap and the permittivities, and pydefect 0.10.1 for the correction", "known_error": "Twenty donors' levels were 0.13 eV from measured ones on average, but the eight deeper than 0.1 eV were 0.3 off and the worst 1.2."}, "notes": ["A DX centre isn't ruled out, since the search has missed that deep state of charge −1 in other such donors. Only the nearest neighbours are listed, so longer bonds may be left out.", "The remaining notes are on the crystal's structure and ground state.", "The gap in r²SCAN is typically 20 to 30% too narrow, by our tests."], "caution": "Some of these results are doubtful; see the notes after them.", "structure": {"cell": {"a": 11.656, "b": 3.274, "c": 5.655, "beta": 119}, "sites": [["Mg", "2a", 0, 0, 0], ["Mg", "2a", 0.2488, 0, 0.915], ["Mg", "2a", 0.498, 0, 0.5028], ["Zn", "2a", 0.7461, 0, 0.4172], ["O", "2a", 0.0554, 0, 0.723], ["O", "2a", 0.3032, 0, 0.3046], ["O", "2a", 0.5503, 0, 0.2197], ["O", "2a", 0.8053, 0, 0.8086]], "relaxed_in": "r²SCAN", "starting_structure": "an ordered model of a disordered alloy, made by putting other elements into a structure from the Materials Project or the Crystallography Open Database and relaxing it with the learned potential PET-OMat"}, "values": {"host_band_gap_eV": 4.32, "stable_charges": [1, 0], "transition_levels": [{"charges": "+1/0", "above_valence_band_eV": 4.21, "below_conduction_band_eV": 0.11, "kind": "shallow donor"}]}, "ground_state": {"method": "r²SCAN", "program": "our DFT code", "energy_above_hull_meV_per_atom": 82, "magnetic_order": "none"}, "notes_on_the_results": {"notes": ["Charges from +1 to −1 were calculated, in a supercell of 72 atoms whose images lie 9.8 Å apart. There, at one mean-value k-point, away from Γ, VASP relaxed ten defect structures with PBEsol, and then, with r²SCAN, the best at each charge that the defect held. A relaxation stops, often at its first step in the second functional, once it is predicted to gain under 4 meV more in the first or 8 meV in the second, and that gain is counted. One that runs out of steps may have up to 50 meV left. The size correction (after Kumagai and Oba) uses a static permittivity of 5.9 to 7.2 by axis. Of three sites it is on the one that is lowest at a charge of +1, by 0.04 and 0.17 eV in PBEsol. Its other charges were started only there, and on another site its levels may differ. Of the four sites that O has, only three were calculated.", "VASP then ran HSE06 on two of the defect's structures and on the perfect cell, with the atoms held. Those are the states that were stable in r²SCAN or might become so, and the hybrid hasn't tested any other charge. The valence-band top is the perfect cell's highest level, moved by r²SCAN's step from its k-point to the true top, and the gap of 4.3 eV is HSE06's by our DFT code.", "As the Fermi level rises through the gap, the defect's charge goes from +1 to 0. (+1/0) is shallow: no deeper state of its electron was found, and a hydrogen-like model with a calculated band mass of 0.33 free-electron masses binds it by roughly 0.11 eV. No negative state was found to be stable in the gap.", "Counting from the valence-band top, the study from r²SCAN's energies, in the same gap, has (+1/0) shallow, about 0.11 eV from the conduction-band bottom by a hydrogen-like model.", "At a charge of +1, it has 2 Mg at 2.01 Å and 2 Zn at 2.31 Å, where O had 2 Mg at 1.98 Å and 2 Zn at 1.99 Å.", "In HSE06 some of the charge is in a band at a charge of 0, so that state is left out.", "These further numbers aren't settled. A state at a charge of 0 isn't counted, since some of the charge is in a band. If it is counted, then by HSE06's own states, at +1 and 0, (+1/0) lies 0.10 eV inside the conduction band. The energy of so spread an electron depends on the cell. At its one k-point, the perfect crystal's lowest empty level lies 0.69 eV above the conduction-band bottom, and the electron gains up to 0.15 eV by exchange with itself.", "A shallow level's depth isn't the hybrid's own, since the model takes its mass and permittivity from the study in r²SCAN. HSE06 often makes so wide a gap too narrow, by a few tenths of an eV or, in the widest, by over 2 eV, so levels may lie further from one edge or both than is given, and one just inside the true gap may be missed.", "The remaining notes are on the crystal's structure and ground state.", "Another structure of this formula, one from the Materials Project in space group Pm-3m, lies 60 meV per atom below the crystal."]}, "run_times": {"this_property": ["Our DFT code, r²SCAN single point (8 atoms, 96 k-points): 5 s on 4 vCPUs (AMD EPYC).", "Our DFT code, HSE06 single point (8 atoms, 48 k-points): 14 s on 16 vCPUs (AMD EPYC).", "Our DFT code, r²SCAN single point with band energies (8 atoms, 225 k-points, bands at 4 k-points): 7 s on 4 vCPUs (AMD EPYC).", "Our DFT code, r²SCAN DFPT Γ-point phonons, permittivity and Born charges with their ground state (8 atoms, 96 k-points, further k-points of its own for the field's response): 18 s on 16 vCPUs (Intel Xeon).", "pydefect, finite-size charge corrections, 10 runs: 2 to 3 s each on 4 vCPUs, summing to 25 s.", "Its runs, timed or not, include those on the perfect crystal, and the semilocal search for the defect's structures."]}}